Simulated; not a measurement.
{"formula": "Ni2FeGeO6", "space_group": "P1", "property": "piezoelectric response", "method": {"name": "r²SCAN+U (U = 2.4 eV on Ni and 2.5 eV on Fe), from the Berry phases and stresses of strained cells, the Born charges and the vibrations at Γ, at 0 K, with those charges from Berry phases, and with the electronic permittivity in HSE06, in its magnetic order", "program": "dft", "known_error": "In our tests of r²SCAN on three crystals like wurtzite, d₃₃ was 2 to 20% from the measured one, and a soft crystal's coefficients, or those whose electrons' and atoms' parts largely cancel, can be much further off; none of those tests was on a magnet."}, "notes": ["Perturbation theory here doesn't take r²SCAN with spin, so the electronic permittivity, on which k² and g rest in part, is HSE06's. In our tests HSE06's electronic permittivity was 5% below the measured one in MnO, and 7 to 25% below PBEsol+U's in four oxides.", "The coefficients are the independent ones of one domain, in Voigt's notation, with x along a and y in the plane of a and b. e is for a held strain, and d for a free crystal. Both change sign in the inverted crystal.", "The remaining notes are on the crystal's structure and ground state.", "In our tests on oxides, the gap in r²SCAN with a U missed measured ones by 0.5 eV on average, and was about as often too wide as too narrow.", "r²SCAN+U can choose the wrong magnetic order, or give one to a crystal that really has none."], "structure": {"cell": {"a": 4.903, "b": 4.94, "c": 5.297, "alpha": 62.76, "beta": 89.77, "gamma": 61.31}, "sites": [["Ni", "1a", 0, 0, 0], ["Ni", "1a", 0.4908, 0.0209, 0.4693], ["Fe", "1a", 0.2074, 0.5914, 0.6063], ["Ge", "1a", 0.6923, 0.6103, 0.0765], ["O", "1a", 0.0664, 0.1421, 0.2629], ["O", "1a", 0.2937, 0.1032, 0.7978], ["O", "1a", 0.4214, 0.5109, 0.2845], ["O", "1a", 0.5954, 0.512, 0.7916], ["O", "1a", 0.798, 0.797, 0.2692], ["O", "1a", 0.9008, 0.8094, 0.7978]], "relaxed_in": "r²SCAN+U (U = 2.4 eV on Ni and 2.5 eV on Fe)", "starting_structure": "a calculated one from the Alexandria database"}, "values": {"largest_longitudinal_e_C_per_m2": 1.3, "largest_longitudinal_d_pC_per_N": 7.3, "largest_shear_d_pC_per_N": 14.4, "size_of_hydrostatic_d_pC_per_N": 2.0, "largest_longitudinal_g_mV_m_per_N": 53.1, "largest_thickness_coupling_k2_percent": 4.1, "largest_shear_thickness_coupling_k2_percent": 10.8, "largest_clamped_film_e31f_C_per_m2": 1.3, "largest_harvesting_figure_GPa": 13.2, "e_C_per_m2": {"e11": -0.29, "e12": 0.25, "e13": 0.1, "e14": -0.1, "e15": 1.01, "e16": 0.39, "e21": 0.38, "e22": -0.79, "e23": -0.1, "e24": 0.59, "e25": -0.06, "e26": -0.04, "e31": 0.3, "e32": 0.36, "e33": 0.25, "e34": -0.3, "e35": 0.1, "e36": -0.06}, "d_pC_per_N": {"d11": -2.5, "d12": 2.5, "d13": 0.6, "d14": 0.0, "d15": 13.3, "d16": 4.6, "d21": 3.0, "d22": -4.0, "d23": -0.2, "d24": 6.9, "d25": -1.4, "d26": 0.0, "d31": 0.2, "d32": 1.0, "d33": 0.4, "d34": -3.4, "d35": 1.1, "d36": -0.9}}, "ground_state": {"method": "r²SCAN+U", "program": "dft", "energy_above_hull_meV_per_atom": 69, "magnetic_order": "antiferromagnetic"}, "notes_on_the_results": {"notes": ["Elastic constants, with the atoms free and no field: C₁₁ = 358, C₁₂ = 166, C₁₃ = 143, C₂₂ = 345, C₂₃ = 139, C₃₃ = 332, C₄₄ = 91.1, C₅₅ = 83.4 and C₆₆ = 107 GPa, among others.", "The longitudinal e is largest in size along (x, y, z) = (0.11, −0.85, 0.52), at +1.30 C/m². Of that, −0.06 comes from the electrons with the atoms held, and +1.36 from the atoms' shifts.", "A plate's most nearly longitudinal thickness vibration has a coupling k² of up to 4.1%, with the plate's normal along (x, y, z) = (0.15, −0.82, 0.55). Along it, the static permittivity with the cell held is 14.2, and the stiffness against stretching is 309 GPa. A shear thickness vibration's k² is up to 10.8%, with the normal along (x, y, z) = (1.00, 0.04, 0.09). Its motion is along (x, y, z) = (−0.11, 0.30, 0.95), with an e of 1.09 C/m² in size and a stiffness at zero field of 78.4 GPa. The static permittivity along that normal is 14.2.", "In a film that its substrate holds in the plane, the transverse coefficient e₃₁,f, which is the charge on its faces for a stretch in the plane, is up to 1.30 C/m² in size, with the film's normal along (x, y, z) = (−0.89, 0.32, 0.33). With that normal, e₃₁,f is −1.30 C/m² for a stretch along (x, y, z) = (0.46, 0.65, 0.60), against −0.92 for one across that. Of the −1.30, −0.09 comes from the electrons with the atoms held, and −1.21 from the atoms' shifts. The harvesting figure e₃₁,f²/ε is up to 13.2 GPa, with the normal along (x, y, z) = (−0.88, 0.34, 0.34), where the film's relative permittivity is 14.5.", "In size, the largest longitudinal d is 7.3 pC/N, along (x, y, z) = (−0.87, 0.26, 0.43). The largest voltage coefficient g of a plate with electrodes on its faces, which is d over the free crystal's permittivity, both along its normal, is 53.1 mV m/N, along (x, y, z) = (−0.85, 0.29, 0.44). The largest shear coefficient of any cut is 14.4 pC/N in size, with the field along (x, y, z) = (1.00, 0.00, 0.10), and the shear in a plane that contains the field. The hydrostatic coefficient, which is the polarisation that an equal pressure on all sides gives, is 2.0 pC/N in size.", "For comparison, the crystal was relaxed again and calculated wholly in PBEsol, with a U of 3.5 eV on Fe and 6.2 eV on Ni. Its volume there is 0.6% larger. Its gap on the k-mesh is then 0.34 eV. That gives a largest longitudinal e of 1.47 C/m² and d of 10.5 pC/N. That relaxation, and any run in PBEsol with phonons or Berry phases, count in this record's times, but not in its values."]}, "run_times": {"this_property": ["r²SCAN+U finite-difference Γ-point phonons with their ground state (20 atoms, 200 k-points, spin-polarised): 46 min on 16 vCPUs (Intel Xeon).", "r²SCAN+U single point with Berry-phase polarisation, 74 runs (20 atoms, spin-polarised): from 65 s (280 k-points) to 3.4 min (486 k-points) on 16 vCPUs (Intel Xeon), summing to 2.2 h.", "HSE06 single point (20 atoms, 48 k-points, spin-polarised): 13 min on 16 vCPUs (Intel Xeon).", "HSE06 DFPT permittivity and Born charges with their ground state (20 atoms, 48 k-points, further k-points of its own for the field's response, spin-polarised): 17 min on 32 vCPUs (Intel Xeon).", "PBEsol+U single point, 4 runs (20 atoms, spin-polarised): from 36 s (24 k-points, light settings) to 78 s (60 k-points) on 4 vCPUs (Intel Xeon), summing to 3.4 min.", "PBEsol+U single point, 2 runs (20 atoms, spin-polarised): 39 s (192 k-points) and 42 s (200 k-points) on 16 vCPUs (Intel Xeon).", "PBEsol+U search for the lowest filling of the orbitals, 2 runs (20 atoms, 18 k-points, spin-polarised, light settings): 29 to 67 s each on 4 vCPUs (Intel Xeon).", "PBEsol+U relaxation (20 atoms, 96 k-points, spin-polarised, 8 steps): 56 s on 16 vCPUs (Intel Xeon).", "PBEsol+U single point with band energies, 2 runs (20 atoms, 200 k-points, spin-polarised): 47 s (bands at 37 k-points) and 1.9 min (bands at 336 k-points) on 16 vCPUs (Intel Xeon).", "PBEsol+U DFPT Γ-point phonons, permittivity and Born charges with their ground state (20 atoms, 200 k-points, further k-points of its own for the field's response, spin-polarised): 19 min on 16 vCPUs (Intel Xeon).", "PBEsol+U single point with Berry-phase polarisation, 13 runs (20 atoms, 486 k-points, spin-polarised): 73 s to 2.7 min each on 16 vCPUs (Intel Xeon), summing to 20 min.", "Together these used 72 vCPU-hours."]}}